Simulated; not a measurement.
{"material": "amorphous Ti₆₄Hf₁₄Nb₁₃Si₉ oxide", "nominal_atomic_percent": {"Hf": 4.57, "Nb": 4.24, "O": 67.37, "Si": 2.94, "Ti": 20.88}, "how_its_cells_were_made": "The learned potential PET-MAD-S 1.6 cooled 6 melts of about 100 atoms (starting temperature 3000 to 3300 K) at 66 to 74 K/ps, with its pressure corrected to DFT's, to 45% of their starting temperature, and then to 300 K in a few ps. VASP, in r²SCAN+rVV10 without spin, then relaxed each glass's atoms and volume at 0 K. Springs kept the hot anions from pairing. So fast a quench leaves more disorder than a real glass has, and the composition may really crystallise or unmix.", "cell": "Number 5 of 6. One cell's values scatter about the glass's.", "atoms_in_the_cell": {"Hf": 4, "Nb": 4, "O": 66, "Si": 3, "Ti": 21}, "structure": {"method": "A learned potential's quench, last relaxed in r²SCAN+rVV10 by our DFT code.", "cubic_cell_side_angstrom": 10.495, "positions_angstrom": {"Hf": [[2.23, 1.15, 7.24], [0.42, 9.93, 1.29], [0.21, 2.57, 3.95], [10.26, 6.69, 6.16]], "Nb": [[2.66, 4.34, 2.36], [2.57, 0.49, 3.84], [3.08, 4.26, 5.55], [5.75, 1.16, 1.83]], "O": [[1.8, 9.32, 4.14], [2.88, 2.04, 9.05], [5.45, 6.86, 7.99], [0.34, 4.39, 3.06], [6.71, 2.71, 0.88], [6.77, 8.68, 9.09], [0.71, 4.41, 8.99], [1.13, 0.95, 2.68], [8.99, 9.44, 0.63], [8.78, 6.48, 9.52], [5.69, 6.23, 2.57], [4.2, 0.59, 2.93], [1.52, 5.42, 6.62], [0.03, 8.74, 6.14], [0.56, 6.94, 4.15], [7.34, 0.98, 8.32], [1.33, 0.82, 0.19], [2.32, 2.9, 3.89], [1.96, 8.64, 1.87], [3.05, 7.49, 8.96], [9.21, 2.11, 2.75], [9.86, 3.25, 5.62], [8.09, 4.86, 2.7], [6.32, 7.18, 5.18], [2.71, 6.33, 1.94], [5.97, 0.59, 5.32], [7.02, 5.07, 7.71], [8.23, 7.36, 3.3], [1.03, 0.98, 5.21], [9.04, 0.39, 5.59], [1.95, 3.31, 0.88], [4.23, 5.53, 6.23], [5.8, 3.04, 9.05], [6.8, 10.22, 2.42], [1.85, 9.81, 7.8], [6.16, 0.49, 0.01], [7.01, 7.82, 1.06], [0.57, 7.16, 8.05], [6.58, 2.31, 3.18], [4.52, 1.16, 7.49], [0.93, 8.72, 10.16], [3.65, 7.69, 4.67], [0.24, 1.64, 7.67], [3.37, 0.33, 5.63], [7.53, 2.47, 6.21], [8.68, 1.32, 10.38], [1.43, 6.13, 10.32], [4.89, 9.07, 6.92], [4.5, 7.71, 0.47], [5.94, 5.63, 10.39], [4.48, 3.0, 5.4], [4.18, 10.01, 9.36], [9.99, 6.37, 1.4], [9.76, 9.51, 3.06], [3.58, 4.85, 8.72], [8.89, 3.94, 0.22], [2.63, 5.41, 4.13], [8.86, 3.04, 8.11], [9.32, 9.98, 8.37], [2.01, 3.09, 6.65], [4.01, 1.62, 0.61], [8.44, 7.49, 6.98], [8.86, 5.67, 4.96], [6.7, 4.42, 4.95], [4.3, 3.84, 2.25], [9.55, 5.12, 7.24]], "Si": [[2.43, 1.96, 0.12], [4.85, 0.08, 6.32], [5.77, 6.79, 1.05]], "Ti": [[7.91, 10.17, 9.63], [0.43, 8.95, 8.36], [2.28, 7.42, 3.53], [9.97, 5.45, 10.29], [8.12, 4.29, 6.31], [6.17, 2.46, 4.97], [8.04, 8.84, 2.17], [8.89, 1.22, 7.2], [4.83, 7.3, 6.05], [2.43, 7.55, 0.37], [9.75, 5.89, 3.12], [6.98, 6.01, 3.9], [5.39, 4.88, 8.8], [2.02, 5.83, 8.5], [0.22, 3.61, 7.38], [4.81, 1.31, 9.34], [10.38, 9.9, 4.82], [7.76, 2.6, 9.59], [7.48, 6.98, 8.28], [4.76, 8.4, 9.04], [8.13, 3.25, 1.9]]}}, "density": {"method": "The volume that VASP's r²SCAN+rVV10 gave after the learned potential's quench.", "known_error": "It was 4% from the measured density (root mean square) in 45 oxide glasses and dense films.", "g_per_cm3": 4.64}, "thermal_conductivity": {"method": "Calculated by the harmonic theory of Allen and Feldman, in r²SCAN+rVV10 without spin, by our plane-wave PAW DFT code. That relaxed the cell's atoms again at its volume, to 0.003 eV/Å, and found its force constants by perturbation theory, at 500 eV and Γ. They were interpolated to 4×4×4 wavevectors, with the long-ranged forces of the Born charges. A mode's diffusivity sums its couplings to the others by the heat flux, and we gave that sum's delta function a Gaussian's standard deviation of 1.3 meV, which is four spacings of the lower half of the modes. The modes have Bose–Einstein statistics, and the structure is frozen at every temperature. Anharmonicity, the long free paths of sound waves, any electrons' heat and a film's interfaces are left out.", "known_error": "It usually reads low, and it failed its check on films. For about 55 bulk oxide glasses at room temperature, it gave a median 0.8 of the measured value, and 0.65 to 1.1 for eight in ten. About a quarter of those were measured as diffusivities, which we multiplied by our own heat capacities. For 19 oxide and nitride films the median was 0.8 too, but that range was 0.5 to 1.6, and it predicted the changes between one laboratory's films no better than assuming none. In–Zn and In–Ga–Zn oxides read 0.45 to 0.75, and no oxide of Hf or Zr could be checked. Other temperatures are nearly unchecked, and the cold values can be much lower still, as Si₃N₄'s was at 100 K.", "at_300_k_w_per_m_k": 1.04, "along_x_y_and_z_at_300_k_w_per_m_k": [1.02, 1.02, 1.09], "by_temperature_w_per_m_k": {"100 K": 0.452, "150 K": 0.672, "200 K": 0.836, "250 K": 0.956, "300 K": 1.04, "400 K": 1.15, "500 K": 1.22, "600 K": 1.26}}, "dielectric_response": {"method": "Perturbation theory in r²SCAN+rVV10 by our DFT code, on a shifted 2×2×2 mesh, with the ions' part from the harmonic modes at Γ. One soft mode can dominate that part in a cell.", "known_error": "These weren't themselves checked against measurements. In 356 oxide cells both constants were a median 2% above those of a method in VASP, whose static constant erred by about 25% against measured oxides. That one was 1.6 to 1.8 times too high for five of nine films with much La or Zr, and only 0.4 to 0.6 of the four highest measured constants, those of Nb₂O₅, SrTa₂O₆, LaLuO₃ and a bismuth borate.", "electronic_dielectric_constant": 5.05, "static_dielectric_constant": 23.0, "mean_born_charges_e": {"Hf": 5.36, "Nb": 6.03, "O": -2.53, "Si": 3.96, "Ti": 5.21}}, "run_times": ["r²SCAN+rVV10 relaxation, perturbation theory with a field and Allen–Feldman sums in our DFT code (98 atoms): 545 s on 16 vCPUs (AMD EPYC)."]}